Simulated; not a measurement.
{"formula": "ZnMnGa4S8", "space_group": "C2", "property": "relaxed structure and formation energy", "method": {"name": "r²SCAN", "program": "dft", "known_error": "On compounds other than oxides and halides in our tests, it missed measured formation enthalpies by 0.06 eV per atom and volumes by 1.6% on average. Its competing phases and elements may have used any of our builds. Put on one zero, their energies agreed within 0.13 meV per atom in nine of ten, but about one magnetic run in fifty ended in another state."}, "notes": ["A learned potential took the relaxation's first steps, and DFT finished it. No distortion of lower symmetry was looked for, except any that an order of spins or orbitals brings, so the crystal may be unstable against one.", "The hull is built from a list of measured and predicted phases of these elements, in the same method. Most of those were relaxed by a learned potential and then loosely by DFT, which in a few left the potential's cell as it was.", "In our tests the cohesive energies of 22 transition metals missed by 0.4 eV per atom on average, and a compound carries its elements' errors in proportion.", "A label such as Ga1 counts that element's sites, in the structure's order.", "Our list of phases has no other structure of this formula, so none was compared.", "Its gap is called direct or indirect in the zone of the magnetic cell, which is twice as large as the crystal's primitive cell and folds its bands.", "r²SCAN can choose the wrong magnetic order, or give one to a crystal that really has none."], "caution": "Some of these results are doubtful; see the notes after them.", "values": {"formation_energy_eV_per_atom": -0.904, "energy_above_hull_meV_per_atom": 1, "cohesive_energy_eV_per_atom": 3.74, "band_gap_eV": 2.57, "gap_is_direct": true, "least_direct_gap_eV": 2.57, "density_g_per_cm3": 3.64, "volume_Å3_per_atom": 21.39, "magnetic_order": "antiferromagnetic", "kind_of_order_is_decided_in_this_method": true, "net_moment_μB_per_formula_unit": 0.0, "dimensions_of_bonding": 3, "is_polar": true, "nearest_neighbours_Å": {"Ga–S": 2.28, "Zn–S": 2.35, "Mn–S": 2.4}, "neighbours": {"Zn": "4 S at 2.35 Å [ZnS₄ tetrahedron]", "Mn": "4 S at 2.40 Å [MnS₄ tetrahedron]", "Ga1, Ga2 and Ga3": "4 S at 2.28 to 2.30 Å [GaS₄ tetrahedron, angles 106 to 114°]", "S1 and S4": "2 Ga at 2.28 to 2.30 Å and 1 Zn at 2.35 Å", "S2 and S3": "2 Ga at 2.28 Å and 1 Mn at 2.40 Å"}, "shortest_distances_of_other_pairs_Å": {"Ga–Ga": 3.71, "Zn–Ga": 3.72, "Mn–Ga": 3.74}, "lowest_mixture_of_other_formulas": [{"formula": "MnGa2S4", "space_group": "I-4", "share_of_atoms": 0.5, "formation_energy_eV_per_atom": -0.919, "structure_is_from": "the Materials Project"}, {"formula": "ZnGa2S4", "space_group": "I-4", "share_of_atoms": 0.5, "formation_energy_eV_per_atom": -0.891, "structure_is_from": "the Materials Project"}], "energy_above_that_mixture_meV_per_atom": 1}, "structure": {"cell": {"a": 7.604, "b": 10.358, "c": 7.605, "beta": 90.03}, "sites": [["Zn", "2a", 0, 0, 0], ["Mn", "2b", 0, 0.4992, 0.5], ["Ga", "2a", 0, 0.4989, 0], ["Ga", "2b", 0, 1.0004, 0.5], ["Ga", "4c", 0.2493, 0.2497, 0.7534], ["S", "4c", 0.001, 0.8708, 0.7453], ["S", "4c", 0.0039, 0.3673, 0.2401], ["S", "4c", 0.241, 0.1322, 0.4994], ["S", "4c", 0.2445, 0.6283, 0.9959]], "relaxed_in": "r²SCAN", "before_relaxation": {"source": "a guess, made by putting other elements into another crystal's structure, and relaxing or resizing it with learned potentials", "space_group": "C2", "cell": {"a": 7.583, "b": 10.388, "c": 7.585, "beta": 90.01}, "sites": [["Zn", "2a", 0, 0, 0], ["Mn", "2b", 0, 0.4978, 0.5], ["Ga", "2a", 0, 0.4983, 0], ["Ga", "2b", 0, 0.9998, 0.5], ["Ga", "4c", 0.2485, 0.2491, 0.7532], ["S", "4c", 0.0006, 0.8703, 0.7458], ["S", "4c", 0.0057, 0.366, 0.2393], ["S", "4c", 0.2409, 0.1318, 0.4986], ["S", "4c", 0.2444, 0.6279, 0.9953]]}}, "notes_on_the_results": {"notes": ["Through its 4 S, Zn shares corners with 8 Ga. Through its 4 S, Mn shares corners with 8 Ga. Through its 4 S, each Ga shares corners with 2 Zn, 2 Mn and 4 Ga (Ga–S–Ga 109 to 110°).", "The formation energy is relative to hcp Zn, antiferromagnetic δ-Mn (lower in r²SCAN than its usual form), α-Ga and orthorhombic S₈.", "The relaxed crystal is itself among the listed phases, one built by analogy with a form of ZnMnGa₄Se₈.", "Without a U, the gap in r²SCAN of a compound with moments on an open d shell can be several times too narrow."]}, "run_times": {"relaxation_and_ground_state": ["The learned potential PET-OMat, first guess at the structure, which DFT may not use (14 atoms): 21 s on 4 vCPUs (AMD EPYC).", "r²SCAN single point, 5 runs (14 atoms, spin-polarised): from 16 s (48 k-points, light settings) to 27 s (36 k-points) on 4 vCPUs (AMD EPYC), summing to 1.7 min.", "r²SCAN single point, 7 runs (spin-polarised): from 7 s (28 atoms, 24 k-points, light settings) to 47 s (28 atoms, 64 k-points) on 16 vCPUs (AMD EPYC), summing to 2.2 min.", "r²SCAN relaxation (14 atoms, 36 k-points, spin-polarised, 5 steps): 14 s on 16 vCPUs (AMD EPYC).", "r²SCAN single point with band energies, 2 runs (28 atoms, 64 k-points, spin-polarised): 58 s (bands at 7 k-points) and 2.3 min (bands at 84 k-points) on 16 vCPUs (AMD EPYC).", "Together these used 1.7 vCPU-hours."]}}